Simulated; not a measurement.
{"formula": "V3Co3Pt2", "space_group": "Pmmm", "property": "plasma frequency and Fermi velocity", "method": {"name": "r²SCAN", "program": "The DFT code and BoltzTraP2 26.3.1", "known_error": "In our tests on 28 metals, its plasma frequencies missed the measured ones by 13% in the median and were mostly too high, most of all in the magnets Fe and FeSn, at 1.7 and 2.6 times the measured."}, "notes": ["BoltzTraP2 interpolated the bands from 855 irreducible k-points. The sums over the Fermi surface are at 300 K, without spin–orbit coupling. The plasma frequency is Drude's, unscreened. All electrons are taken to have one mean free path λ, which isn't calculated. Correlations that make electrons heavier are left out.", "These are the figures of the magnetic order that is given, and can change much with that order.", "The remaining notes are on the crystal's structure and ground state.", "r²SCAN puts the magnetic metals Cr, Fe and Co too low in energy beside many of their compounds, so one that has been made can seem unstable, most of all where that element is among its competing phases.", "r²SCAN can give a metal moments that are too large, or that the real one lacks, and can choose the wrong order."], "values": {"plasma_frequency_eV": 3.98, "rms_fermi_velocity_1e5_m_per_s": 3.19, "resistivity_times_mean_free_path_1e-16_ohm_m2": 10.9, "lowest_plasma_frequency_eV": 3.59, "highest_plasma_frequency_eV": 4.37, "resistivity_times_mean_free_path_along_best_axis_1e-16_ohm_m2": 10.2, "resistivity_times_mean_free_path_along_worst_axis_1e-16_ohm_m2": 12.6, "spin_polarisation_of_current_percent": -12}, "structure": {"cell": {"a": 3.735, "b": 3.696, "c": 7.427}, "sites": [["V", "1a", 0, 0, 0], ["V", "2s", 0.5, 0, 0.2575], ["Co", "1c", 0, 0, 0.5], ["Co", "1f", 0.5, 0.5, 0], ["Co", "1h", 0.5, 0.5, 0.5], ["Pt", "2r", 0, 0.5, 0.2555]], "relaxed_in": "r²SCAN", "starting_structure": "a calculated one from the Alexandria database"}, "ground_state": {"method": "r²SCAN", "program": "dft", "energy_above_hull_meV_per_atom": 88, "magnetic_order": "ferrimagnetic"}, "notes_on_the_results": {"notes": ["The plasma frequency is 4.37 eV along b, 3.94 along a and 3.59 along c, with a root mean square of 3.98.", "The resistivity times λ is 10.2 × 10⁻¹⁶ Ω m² along a, 10.2 along b and 12.6 along c, with a harmonic mean of 10.9.", "The mean plasma frequency is 2.63 eV for the majority spin and 2.98 eV for the minority spin, which add in squares. In these sums the two spins have 0.25 and 0.51 states per eV and atom, with root-mean-square velocities of 3.70 and 2.92 × 10⁵ m/s. With one relaxation time, the current's spin polarisation is 12%, in favour of the minority spin."]}, "run_times": {"this_property": ["r²SCAN single point with band energies, 6 runs (8 atoms, 900 k-points, spin-polarised): from 17 s (bands at 320 k-points) to 42 s (bands at 428 k-points) on 16 vCPUs, summing to 3.0 min.", "BoltzTraP2, band interpolation and Boltzmann transport, 3 runs (8 atoms): from 6 s (20 bands, 132 irreducible k-points) to 8 s (21 bands, 855 irreducible k-points) on 4 vCPUs, summing to 20 s.", "Together these used 50 vCPU-minutes."]}}